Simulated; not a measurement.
{"material": "NiSb on AlP(001)", "family": "semiconductors under one contact", "design": {"semiconductor": "AlP", "face": "(001)", "contact": "NiSb"}, "name": "NiSb on AlP(001)", "semiconductor": "AlP", "semiconductor_face": "(001)", "contact": "NiSb", "contact_structure": "NiAs type", "contact_space_group": "P6_3/mmc", "spin": "none, so any magnetic order is left out", "terminating_element": null, "segregated_element": null, "method": "Periodic cells of alternating semiconductor and contact, each with two interfaces and its own orientation of the contact, which takes the strain. The learned potential PET-MAD chose each cell's endings and arrangement. Our DFT code then relaxed all but the semiconductor's middle in r²SCAN (PAW, 480 eV). A barrier joins r²SCAN's Fermi level to the bulk's HSE06 band edges through the electrostatic potential in that middle, with spin–orbit coupling in the valence edge. It and the interface energy are means of the cell's two interfaces. The interface energy is against the bulk semiconductor and the strained contact, whose strain energy is the learned potential's, at the chemical potentials given, which are in the middle of any range that is left free, and against the pure element for any added atoms. That with no reservoir has each cell at the potentials that favour it least, of those that the two crystals allow. A relaxation has settled once its forces are under 0.12 eV/Å and the next step promises under 0.03 eV, or once they are under 0.35 eV/Å and two steps have gained under 0.03 eV.", "check_against_measurements": {"summary": "The calculated electron barriers were compared with 84 published values, for cleanly laid metals and a few silicides on 16 semiconductors, and their difference between two semiconductors under one contact was 0.42 eV off (root mean square), or 0.38 eV without two partly finished cases. Diamond, SiC, GaN and ZnO were then set aside, as their barriers had been 0.6 to 1.2 eV off in separate checks of changing the contact, and on the other eleven it was 0.30 eV off, against 0.58 eV for predicting none, with barriers that were 0.16 eV too low on average, and nearly 0.4 eV on ZnS, ZnTe and CdTe. The difference between two contacts on one III–V crystal was worse than predicting none, and so was that between two nitrides or other such compounds on Si or Ge. On Ge, counting a later comparison, six of the seven contacts that were calculated under 0.35 eV measure 0.49 to 0.60. The ordered alloys, InAs, GaSb, AlSb, AlP, BP, BAs, BeTe, CdSe, the polar faces of CdS, compound contacts on any of these but Si and Ge, hole barriers, interface energies and the effect of changing the face are unchecked.", "properties": {"electron barrier": {"bar": "missed, with an error in a change of 0.42 eV, against a bar of 0.40 and 1.50 for predicting no change, once two partly finished cases are counted", "least_change_taken_as_resolved": "0.45 eV"}}, "failed": {"a barrier's change between two contacts on one III–V crystal": "an error in a change of 0.22 eV, against a bar of 0.40 and 0.17 for predicting no change", "a barrier's change between two nitrides or other such compounds on Si or Ge": "an error in a change of 0.36 eV, against a bar of 0.40 and 0.26 for predicting no change"}}, "notes": ["every interface is clean and at 0 K; the search lets the outer 3 to 4 Å of each crystal mix, which for a reactive metal can take up most or all of the contact, as that may be only 11 Å thick", "the search is short and can miss the lowest arrangement, and the barriers have no image lowering or band bending", "the k-mesh is shifted to leave out the zone's centre, so states at a band's very edge aren't sampled; a negative barrier means that the Fermi level lies in the band, and its size is rough", "VASP supplied the band edges' small steps from the k-mesh to the true extrema, and the spin–orbit shift"], "electron_barrier_eV": 0.84, "hole_barrier_eV": 1.42, "hse06_band_gap_eV": 2.26, "interface_energy_J_per_m2": 1.12, "interface_energy_with_no_reservoir_J_per_m2": 1.45, "values_are": "means over the cells", "cells_without_a_result": 0, "barrier_standard_error_eV": 0.1, "barrier_standard_error_is": "from the difference between a cell's two interfaces", "chemical_potentials_against_the_elements_eV": {"Al": -0.75, "P": -0.75, "Ni": -0.25, "Sb": -0.25}, "cells": [{"contact_face": "(10-10)", "contact_strains_percent": [0.8, -1.6], "area_angstrom2": 119.8, "formula": "Al67Ni62P65Sb48", "electron_barrier_eV": 0.81, "hole_barrier_eV": 1.45, "interface_energy_J_per_m2": 1.1, "rough_electron_barriers_at_the_semiconductors_upper_and_lower_faces_from_the_field_in_its_middle_eV": [1.05, 0.58], "k_mesh": [4, 2, 1], "largest_force_eV_per_angstrom": 0.061, "relaxation_settled": true, "thickest_mixed_layer_angstrom": 0.4, "contact_atoms": 110, "contact_atoms_over_3.6_angstrom_from_the_semiconductors": 62, "structure_from_the_learned_potential": {"lattice_angstrom": [[7.738, 0.0, 0.0], [0.0, 15.477, 0.0], [1.944, 5.797, 37.024]], "species": ["Sb", "Sb", "Sb", "Sb", "Sb", "Sb", "Sb", "Sb", "Sb", "Sb", "Sb", "Sb", "Ni", "Ni", "Ni", "Ni", "Ni", "Ni", "Ni", "Ni", "Al", "Al", "Ni", "Ni", "Ni", "Ni", "Al", "Al", "P", "Al", "P", "P", "P", "P", "P", "P", "P", "P", "Al", "Al", "Al", "Al", "Al", "Al", "Al", "Al", "P", "P", "P", "P", "P", "P", "P", "P", "Al", "Al", "Al", "Al", "Al", "Al", "Al", "Al", "P", "P", "P", "P", "P", "P", "P", "P", "Al", "Al", "Al", "Al", "Al", "Al", "Al", "Al", "P", "P", "P", "P", "P", "P", "P", "P", "Al", "Al", "Al", "Al", "Al", "Al", "Al", "Al", "P", "P", "P", "P", "P", "P", "P", "P", "Al", "Al", "Al", "Al", "Al", "Al", "Al", "Al", "P", "P", "P", "P", "P", "P", "P", "P", "Al", "Al", "Al", "Al", "Al", "Al", "Al", "Al", "P", "P", "P", "P", "P", "P", "P", "P", "Al", "Al", "Al", "Al", "Al", "Al", "Al", "Al", "P", "P", "P", "P", "P", "P", "P", "P", "Ni", "Ni", "Al", "Al", "Al", "Al", "Al", "Al", "Ni", "Ni", "Ni", "Ni", "Ni", "Ni", "Ni", "Ni", "Ni", "Ni", "Ni", "Ni", "Sb", "Sb", "Sb", "Sb", "Sb", "Sb", "Sb", "Sb", "Sb", "Sb", "Sb", "Sb", "Ni", "Ni", "Ni", "Ni", "Ni", "Ni", "Ni", "Ni", "Ni", "Ni", "Ni", "Ni", "Sb", "Sb", "Sb", "Sb", "Sb", "Sb", "Sb", "Sb", "Sb", "Sb", "Sb", "Sb", "Ni", "Ni", "Ni", "Ni", "Ni", "Ni", "Ni", "Ni", "Ni", "Ni", "Ni", "Ni", "Sb", "Sb", "Sb", "Sb", "Sb", "Sb", "Sb", "Sb", "Sb", "Sb", "Sb", "Sb", "Ni", "Ni", "Ni", "Ni", "Ni", "Ni", "Ni", "Ni", "Ni", "Ni", "Ni", "Ni"], "cartesian_positions_angstrom": [[3.863, 3.88, -14.572], [-0.004, 3.881, -14.566], [3.878, 9.009, -14.581], [3.836, 14.22, -14.584], [0.019, 14.205, -14.544], [-0.026, 9.028, -14.535], [5.786, 11.556, -13.541], [1.933, 11.676, -13.396], [5.802, 1.312, -13.403], [1.932, 6.473, -13.386], [1.937, 1.208, -13.36], [5.801, 6.543, -13.356], [3.915, 12.983, -12.419], [3.832, 10.259, -12.42], [7.661, 12.939, -12.322], [3.864, 5.156, -12.335], [-0.019, 10.292, -12.31], [3.865, 2.599, -12.332], [-0.003, 5.136, -12.315], [-0.0, 2.618, -12.316], [1.934, 8.979, -11.993], [5.797, 14.332, -12.014], [0.051, 0.091, -11.84], [-0.023, 7.655, -11.841], [3.805, 0.047, -11.778], [3.92, 7.711, -11.794], [5.786, 3.891, -11.704], [1.944, 3.867, -11.697], [7.217, 11.611, -10.573], [4.828, 11.594, -10.742], [3.861, 1.752, -10.322], [3.879, 6.006, -10.326], [0.01, 1.725, -10.313], [0.005, 6.023, -10.31], [0.055, 13.964, -10.324], [0.026, 9.249, -10.321], [3.896, 13.798, -10.304], [3.933, 9.409, -10.304], [5.806, 5.85, -8.945], [5.802, 1.885, -8.945], [1.941, 1.885, -8.937], [1.949, 5.857, -8.94], [1.977, 9.604, -8.898], [1.965, 13.618, -8.913], [5.854, 13.663, -8.85], [5.849, 9.542, -8.845], [5.77, 11.603, -7.574], [1.917, 11.613, -7.627], [5.805, 3.868, -7.608], [1.937, 3.872, -7.603], [1.95, 7.729, -7.486], [1.946, 0.01, -7.488], [5.807, 0.046, -7.452], [5.812, 7.684, -7.447], [3.842, 11.609, -6.167], [3.867, 0.006, -6.117], [3.872, 3.869, -6.193], [3.867, 7.732, -6.114], [-0.01, 11.608, -6.179], [0.014, 0.007, -6.121], [0.0, 3.869, -6.193], [0.021, 7.731, -6.118], [3.869, 13.542, -4.788], [3.869, 1.935, -4.788], [3.869, 5.804, -4.788], [3.869, 9.673, -4.788], [0.0, 13.542, -4.788], [0.0, 1.935, -4.788], [0.0, 5.804, -4.788], [0.0, 9.673, -4.788], [5.804, 9.673, -3.42], [5.804, 13.542, -3.42], [5.804, 1.935, -3.42], [5.804, 5.804, -3.42], [1.935, 9.673, -3.42], [1.935, 13.542, -3.42], [1.935, 1.935, -3.42], [1.935, 5.804, -3.42], [5.804, 11.608, -2.052], [5.804, 0.0, -2.052], [5.804, 3.869, -2.052], [5.804, 7.738, -2.052], [1.935, 11.608, -2.052], [1.935, 0.0, -2.052], [1.935, 3.869, -2.052], [1.935, 7.738, -2.052], [0.0, 7.738, -0.684], [0.0, 11.608, -0.684], [0.0, 0.0, -0.684], [0.0, 3.869, -0.684], [3.869, 7.738, -0.684], [3.869, 11.608, -0.684], [3.869, 0.0, -0.684], [3.869, 3.869, -0.684], [0.0, 9.673, 0.684], [0.0, 13.542, 0.684], [0.0, 1.935, 0.684], [0.0, 5.804, 0.684], [3.869, 9.673, 0.684], [3.869, 13.542, 0.684], [3.869, 1.935, 0.684], [3.869, 5.804, 0.684], [1.935, 5.804, 2.052], [1.935, 9.673, 2.052], [1.935, 13.542, 2.052], [1.935, 1.935, 2.052], [5.804, 5.804, 2.052], [5.804, 9.673, 2.052], [5.804, 13.542, 2.052], [5.804, 1.935, 2.052], [1.935, 7.738, 3.42], [1.935, 11.608, 3.42], [1.935, 0.0, 3.42], [1.935, 3.869, 3.42], [5.804, 7.738, 3.42], [5.804, 11.608, 3.42], [5.804, 0.0, 3.42], [5.804, 3.869, 3.42], [3.869, 3.869, 4.788], [3.869, 7.738, 4.788], [3.869, 11.608, 4.788], [3.869, 0.0, 4.788], [7.738, 3.869, 4.788], [7.738, 7.738, 4.788], [7.738, 11.608, 4.788], [7.738, 0.0, 4.788], [3.87, 5.792, 6.199], [3.87, 9.669, 6.145], [3.867, 13.546, 6.18], [3.87, 1.933, 6.133], [7.739, 5.799, 6.178], [7.739, 9.677, 6.145], [7.737, 13.553, 6.199], [7.739, 1.935, 6.132], [1.936, 9.672, 7.491], [5.804, 9.67, 7.491], [1.935, 1.939, 7.482], [5.805, 1.931, 7.482], [1.945, 13.59, 7.598], [5.79, 13.586, 7.597], [1.923, 5.76, 7.595], [5.818, 5.756, 7.597], [5.771, 11.584, 8.89], [1.967, 11.586, 8.89], [1.904, 3.805, 8.962], [5.838, 3.799, 8.961], [1.901, 7.758, 8.89], [5.835, 7.756, 8.89], [1.957, 0.072, 8.959], [5.773, 0.064, 8.963], [3.871, 4.292, 9.849], [7.737, 15.05, 9.853], [7.739, 12.331, 10.136], [0.002, 2.014, 10.279], [3.869, 12.219, 10.338], [3.869, 7.012, 10.133], [3.872, 1.855, 10.279], [0.0, 7.127, 10.338], [1.886, 13.628, 11.069], [5.848, 13.626, 11.062], [5.759, 5.718, 11.062], [1.98, 5.718, 11.059], [1.977, 8.285, 11.065], [5.765, 8.286, 11.065], [1.896, 11.064, 11.069], [5.843, 11.062, 11.07], [5.768, 0.66, 11.104], [1.973, 0.66, 11.1], [5.842, 3.208, 11.104], [1.9, 3.207, 11.104], [0.001, 9.652, 12.063], [3.87, 9.694, 12.065], [7.739, 4.563, 12.177], [3.869, 14.784, 12.177], [3.872, 4.49, 12.343], [-0.0, 14.857, 12.347], [1.926, 12.261, 13.297], [5.812, 12.262, 13.295], [5.795, 7.087, 13.294], [1.944, 7.086, 13.293], [5.804, 1.935, 13.343], [1.934, 1.934, 13.342], [0.001, 5.811, 14.455], [0.0, 0.671, 14.562], [0.0, 10.935, 14.436], [3.87, 5.827, 14.504], [3.87, 0.632, 14.5], [3.869, 10.95, 14.428], [0.001, 3.24, 14.502], [0.001, 13.521, 14.506], [0.002, 8.4, 14.424], [3.871, 3.2, 14.56], [3.87, 13.537, 14.454], [3.87, 8.413, 14.438], [1.929, 4.524, 15.65], [1.944, 14.825, 15.65], [1.935, 9.674, 15.599], [5.812, 4.526, 15.652], [5.797, 14.824, 15.652], [5.805, 9.674, 15.597], [0.002, 7.113, 16.715], [0.0, 1.947, 16.785], [0.001, 12.231, 16.732], [3.871, 7.116, 16.732], [3.871, 1.924, 16.781], [3.871, 12.238, 16.717], [5.808, 5.822, 17.901], [5.801, 0.638, 17.914], [5.803, 10.957, 17.877], [1.933, 5.822, 17.896], [1.94, 0.638, 17.912], [1.94, 10.957, 17.88], [5.805, 3.235, 17.916], [5.797, 13.529, 17.903], [5.809, 8.394, 17.876], [1.936, 3.236, 17.914], [1.945, 13.528, 17.897], [1.934, 8.393, 17.879], [0.003, 4.55, 19.055], [0.003, 14.793, 19.03], [0.002, 9.688, 19.038], [3.869, 4.541, 19.048], [3.869, 14.815, 19.075], [3.872, 9.664, 19.039], [5.811, 7.107, 20.157], [5.796, 1.934, 20.162], [5.804, 12.244, 20.159], [1.935, 7.103, 20.158], [1.937, 1.935, 20.158], [1.943, 12.248, 20.159], [3.867, 5.82, 21.341], [3.862, 0.666, 21.322], [3.872, 10.956, 21.282], [0.01, 5.815, 21.366], [-0.002, 0.634, 21.218], [0.007, 10.978, 21.326], [3.864, 3.215, 21.275], [3.868, 13.538, 21.365], [3.873, 8.375, 21.325], [0.0, 3.226, 21.258], [0.012, 13.527, 21.345], [0.007, 8.401, 21.277]]}, "structure_relaxed_in_r2scan": {"lattice_angstrom": [[7.738, 0.0, 0.0], [0.0, 15.477, 0.0], [1.943, 5.793, 37.071]], "species": ["Sb", "Sb", "Sb", "Sb", "Sb", "Sb", "Sb", "Sb", "Sb", "Sb", "Sb", "Sb", "Ni", "Ni", "Ni", "Ni", "Ni", "Ni", "Ni", "Ni", "Al", "Al", "Ni", "Ni", "Ni", "Ni", "Al", "Al", "P", "Al", "P", "P", "P", "P", "P", "P", "P", "P", "Al", "Al", "Al", "Al", "Al", "Al", "Al", "Al", "P", "P", "P", "P", "P", "P", "P", "P", "Al", "Al", "Al", "Al", "Al", "Al", "Al", "Al", "P", "P", "P", "P", "P", "P", "P", "P", "Al", "Al", "Al", "Al", "Al", "Al", "Al", "Al", "P", "P", "P", "P", "P", "P", "P", "P", "Al", "Al", "Al", "Al", "Al", "Al", "Al", "Al", "P", "P", "P", "P", "P", "P", "P", "P", "Al", "Al", "Al", "Al", "Al", "Al", "Al", "Al", "P", "P", "P", "P", "P", "P", "P", "P", "Al", "Al", "Al", "Al", "Al", "Al", "Al", "Al", "P", "P", "P", "P", "P", "P", "P", "P", "Al", "Al", "Al", "Al", "Al", "Al", "Al", "Al", "P", "P", "P", "P", "P", "P", "P", "P", "Ni", "Ni", "Al", "Al", "Al", "Al", "Al", "Al", "Ni", "Ni", "Ni", "Ni", "Ni", "Ni", "Ni", "Ni", "Ni", "Ni", "Ni", "Ni", "Sb", "Sb", "Sb", "Sb", "Sb", "Sb", "Sb", "Sb", "Sb", "Sb", "Sb", "Sb", "Ni", "Ni", "Ni", "Ni", "Ni", "Ni", "Ni", "Ni", "Ni", "Ni", "Ni", "Ni", "Sb", "Sb", "Sb", "Sb", "Sb", "Sb", "Sb", "Sb", "Sb", "Sb", "Sb", "Sb", "Ni", "Ni", "Ni", "Ni", "Ni", "Ni", "Ni", "Ni", "Ni", "Ni", "Ni", "Ni", "Sb", "Sb", "Sb", "Sb", "Sb", "Sb", "Sb", "Sb", "Sb", "Sb", "Sb", "Sb", "Ni", "Ni", "Ni", "Ni", "Ni", "Ni", "Ni", "Ni", "Ni", "Ni", "Ni", "Ni"], "cartesian_positions_angstrom": [[3.867, 3.88, -14.58], [-0.0, 3.883, -14.573], [3.881, 9.025, -14.637], [3.84, 14.203, -14.633], [0.023, 14.186, -14.582], [-0.026, 9.049, -14.58], [5.774, 11.572, -13.556], [1.937, 11.657, -13.423], [5.819, 1.321, -13.432], [1.926, 6.48, -13.409], [1.94, 1.168, -13.366], [5.809, 6.588, -13.372], [3.91, 13.028, -12.436], [3.856, 10.212, -12.447], [7.659, 12.951, -12.334], [3.867, 5.18, -12.377], [-0.031, 10.275, -12.32], [3.876, 2.588, -12.372], [0.006, 5.154, -12.352], [0.007, 2.614, -12.35], [1.936, 8.941, -11.999], [5.792, 14.397, -12.011], [0.085, 0.09, -11.786], [-0.06, 7.659, -11.788], [3.76, 0.055, -11.723], [3.951, 7.687, -11.755], [5.791, 3.897, -11.699], [1.959, 3.87, -11.688], [7.216, 11.608, -10.568], [4.825, 11.592, -10.795], [3.856, 1.788, -10.328], [3.874, 5.965, -10.331], [0.006, 1.754, -10.324], [0.004, 5.994, -10.321], [0.059, 13.937, -10.324], [0.01, 9.28, -10.312], [3.891, 13.788, -10.303], [3.934, 9.399, -10.315], [5.804, 5.844, -8.945], [5.798, 1.889, -8.949], [1.935, 1.898, -8.938], [1.942, 5.85, -8.941], [1.978, 9.614, -8.906], [1.965, 13.61, -8.896], [5.85, 13.632, -8.859], [5.836, 9.574, -8.833], [5.784, 11.608, -7.544], [1.926, 11.609, -7.606], [5.806, 3.866, -7.6], [1.932, 3.875, -7.59], [1.947, 7.731, -7.498], [1.944, 0.017, -7.494], [5.809, 0.035, -7.472], [5.812, 7.693, -7.462], [3.85, 11.608, -6.163], [3.869, 0.004, -6.13], [3.871, 3.869, -6.197], [3.867, 7.735, -6.127], [-0.001, 11.607, -6.17], [0.012, 0.006, -6.133], [-0.002, 3.869, -6.194], [0.018, 7.733, -6.13], [3.869, 13.542, -4.788], [3.869, 1.935, -4.788], [3.869, 5.804, -4.788], [3.869, 9.673, -4.788], [0.0, 13.542, -4.788], [0.0, 1.935, -4.788], [0.0, 5.804, -4.788], [0.0, 9.673, -4.788], [5.804, 9.673, -3.42], [5.804, 13.542, -3.42], [5.804, 1.935, -3.42], [5.804, 5.804, -3.42], [1.935, 9.673, -3.42], [1.935, 13.542, -3.42], [1.935, 1.935, -3.42], [1.935, 5.804, -3.42], [5.804, 11.608, -2.052], [5.804, 0.0, -2.052], [5.804, 3.869, -2.052], [5.804, 7.738, -2.052], [1.935, 11.608, -2.052], [1.935, 0.0, -2.052], [1.935, 3.869, -2.052], [1.935, 7.738, -2.052], [0.0, 7.738, -0.684], [0.0, 11.608, -0.684], [0.0, 0.0, -0.684], [0.0, 3.869, -0.684], [3.869, 7.738, -0.684], [3.869, 11.608, -0.684], [3.869, 0.0, -0.684], [3.869, 3.869, -0.684], [0.0, 9.673, 0.684], [0.0, 13.542, 0.684], [0.0, 1.935, 0.684], [0.0, 5.804, 0.684], [3.869, 9.673, 0.684], [3.869, 13.542, 0.684], [3.869, 1.935, 0.684], [3.869, 5.804, 0.684], [1.935, 5.804, 2.052], [1.935, 9.673, 2.052], [1.935, 13.542, 2.052], [1.935, 1.935, 2.052], [5.804, 5.804, 2.052], [5.804, 9.673, 2.052], [5.804, 13.542, 2.052], [5.804, 1.935, 2.052], [1.935, 7.738, 3.42], [1.935, 11.608, 3.42], [1.935, 0.0, 3.42], [1.935, 3.869, 3.42], [5.804, 7.738, 3.42], [5.804, 11.608, 3.42], [5.804, 0.0, 3.42], [5.804, 3.869, 3.42], [3.869, 3.869, 4.788], [3.869, 7.738, 4.788], [3.869, 11.608, 4.788], [3.869, 0.0, 4.788], [7.738, 3.869, 4.788], [7.738, 7.738, 4.788], [7.738, 11.608, 4.788], [7.738, 0.0, 4.788], [3.87, 5.79, 6.194], [3.87, 9.67, 6.135], [3.87, 13.546, 6.168], [3.87, 1.933, 6.126], [7.739, 5.8, 6.168], [7.739, 9.676, 6.135], [7.739, 13.557, 6.195], [7.739, 1.937, 6.125], [1.936, 9.674, 7.485], [5.805, 9.673, 7.485], [1.935, 1.938, 7.48], [5.804, 1.934, 7.481], [1.954, 13.603, 7.591], [5.785, 13.6, 7.59], [1.917, 5.747, 7.589], [5.824, 5.746, 7.59], [5.783, 11.591, 8.875], [1.958, 11.593, 8.875], [1.895, 3.803, 8.965], [5.847, 3.8, 8.964], [1.915, 7.756, 8.874], [5.827, 7.755, 8.875], [1.975, 0.072, 8.964], [5.764, 0.069, 8.966], [3.871, 4.247, 9.852], [7.739, 15.098, 9.853], [7.74, 12.382, 10.116], [0.003, 2.073, 10.28], [3.87, 12.24, 10.288], [3.87, 6.964, 10.116], [3.87, 1.795, 10.28], [0.002, 7.106, 10.286], [1.9, 13.624, 11.106], [5.838, 13.625, 11.101], [5.773, 5.722, 11.103], [1.97, 5.721, 11.103], [1.979, 8.259, 11.081], [5.762, 8.259, 11.082], [1.893, 11.086, 11.081], [5.847, 11.087, 11.082], [5.797, 0.648, 11.14], [1.942, 0.646, 11.141], [5.814, 3.223, 11.139], [1.929, 3.223, 11.141], [0.002, 9.647, 12.056], [3.87, 9.701, 12.058], [7.74, 4.52, 12.206], [3.87, 14.826, 12.202], [3.872, 4.48, 12.34], [-0.0, 14.868, 12.342], [1.929, 12.248, 13.314], [5.814, 12.249, 13.313], [5.798, 7.098, 13.313], [1.944, 7.098, 13.313], [5.807, 1.936, 13.352], [1.936, 1.935, 13.352], [0.001, 5.82, 14.47], [0.001, 0.665, 14.568], [0.003, 10.936, 14.46], [3.872, 5.818, 14.496], [3.873, 0.643, 14.527], [3.869, 10.937, 14.444], [0.002, 3.227, 14.53], [0.001, 13.529, 14.497], [0.003, 8.412, 14.442], [3.873, 3.205, 14.564], [3.873, 13.529, 14.469], [3.868, 8.411, 14.461], [1.928, 4.525, 15.651], [1.947, 14.823, 15.651], [1.936, 9.675, 15.627], [5.816, 4.527, 15.656], [5.795, 14.82, 15.658], [5.805, 9.674, 15.621], [0.004, 7.111, 16.724], [0.002, 1.942, 16.796], [0.003, 12.248, 16.737], [3.873, 7.102, 16.736], [3.872, 1.931, 16.792], [3.874, 12.236, 16.725], [5.811, 5.819, 17.921], [5.801, 0.635, 17.916], [5.805, 10.961, 17.892], [1.936, 5.819, 17.91], [1.942, 0.636, 17.912], [1.94, 10.963, 17.903], [5.806, 3.237, 17.915], [5.798, 13.53, 17.924], [5.81, 8.386, 17.892], [1.936, 3.236, 17.913], [1.948, 13.531, 17.91], [1.935, 8.384, 17.903], [0.008, 4.546, 19.081], [0.008, 14.802, 19.05], [0.001, 9.693, 19.06], [3.869, 4.538, 19.065], [3.867, 14.815, 19.101], [3.876, 9.656, 19.06], [5.815, 7.109, 20.178], [5.791, 1.934, 20.154], [5.804, 12.238, 20.178], [1.938, 7.103, 20.179], [1.94, 1.935, 20.151], [1.945, 12.244, 20.178], [3.869, 5.823, 21.352], [3.858, 0.665, 21.34], [3.876, 10.95, 21.3], [0.014, 5.816, 21.395], [-0.001, 0.638, 21.238], [0.004, 10.985, 21.372], [3.864, 3.221, 21.276], [3.865, 13.526, 21.393], [3.879, 8.366, 21.37], [-0.001, 3.217, 21.285], [0.017, 13.525, 21.348], [0.008, 8.402, 21.295]]}}, {"contact_face": "(10-11)", "contact_strains_percent": [3.8, -0.5], "area_angstrom2": 74.9, "formula": "Al45Ni27P40Sb30", "electron_barrier_eV": 0.82, "hole_barrier_eV": 1.44, "interface_energy_J_per_m2": 1.14, "rough_electron_barriers_at_the_semiconductors_upper_and_lower_faces_from_the_field_in_its_middle_eV": [1.0, 0.64], "k_mesh": [4, 4, 1], "largest_force_eV_per_angstrom": 0.044, "relaxation_settled": true, "thickest_mixed_layer_angstrom": 0.0, "contact_atoms": 57, "contact_atoms_over_3.6_angstrom_from_the_semiconductors": 39, "structure_from_the_learned_potential": {"lattice_angstrom": [[3.869, 7.738, 0.0], [-7.738, 3.869, 0.0], [-2.045, 0.892, 37.386]], "species": ["Sb", "Sb", "Sb", "Ni", "Sb", "Sb", "Ni", "Ni", "Sb", "Ni", "Ni", "Ni", "Ni", "Sb", "Ni", "Ni", "Sb", "Sb", "Sb", "Sb", "Sb", "Al", "Al", "Al", "Al", "Al", "P", "P", "P", "P", "P", "Al", "Al", "Al", "Al", "Al", "P", "P", "P", "P", "P", "Al", "Al", "Al", "Al", "Al", "P", "P", "P", "P", "P", "Al", "Al", "Al", "Al", "Al", "P", "P", "P", "P", "P", "Al", "Al", "Al", "Al", "Al", "P", "P", "P", "P", "P", "Al", "Al", "Al", "Al", "Al", "P", "P", "P", "P", "P", "Al", "Al", "Al", "Al", "Al", "P", "P", "P", "P", "P", "Al", "Al", "Al", "Al", "Al", "P", "P", "P", "P", "P", "Al", "Al", "Al", "Al", "Al", "Sb", "Ni", "Sb", "Sb", "Ni", "Sb", "Ni", "Sb", "Sb", "Ni", "Ni", "Ni", "Sb", "Sb", "Sb", "Ni", "Ni", "Ni", "Sb", "Sb", "Sb", "Ni", "Ni", "Ni", "Sb", "Sb", "Sb", "Ni", "Ni", "Ni", "Sb", "Sb", "Sb", "Ni", "Ni", "Ni"], "cartesian_positions_angstrom": [[-6.537, 4.371, -16.77], [1.202, 6.952, -16.761], [-2.666, 5.652, -16.746], [-5.117, 6.612, -16.561], [0.14, 3.677, -16.428], [-3.726, 8.823, -16.418], [-1.256, 1.432, -16.556], [-1.256, 7.896, -16.522], [-3.72, 2.396, -16.372], [3.281, 7.141, -15.195], [-0.569, 5.908, -15.175], [-4.494, 4.608, -15.168], [0.119, 3.812, -13.901], [-5.28, 6.761, -13.932], [-3.721, 8.92, -13.866], [-3.745, 2.579, -13.82], [-1.354, 1.668, -13.933], [-1.295, 8.082, -13.768], [1.586, 5.964, -13.619], [-6.176, 3.415, -13.491], [-2.238, 4.712, -13.529], [-3.685, 7.785, -11.786], [0.47, 7.724, -11.657], [-3.978, 3.727, -11.64], [-0.066, 3.886, -11.616], [-0.429, 0.075, -11.616], [-3.882, 5.808, -10.395], [-3.9, 9.671, -10.301], [0.051, 9.608, -10.214], [-0.012, 5.818, -10.267], [-0.001, 1.967, -10.242], [-1.954, 9.659, -8.909], [-1.964, 5.807, -8.923], [-5.774, 5.829, -8.915], [1.926, 5.777, -8.879], [-1.909, 1.958, -8.824], [-5.791, 3.875, -7.565], [-1.954, 7.731, -7.541], [1.947, 7.725, -7.522], [-5.803, 7.729, -7.514], [-1.941, 3.902, -7.511], [-0.002, 7.736, -6.16], [-3.878, 3.872, -6.15], [-3.87, 7.738, -6.145], [0.015, -0.001, -6.157], [-0.001, 3.873, -6.145], [0.0, 9.673, -4.788], [-3.869, 5.804, -4.788], [-3.869, 9.673, -4.788], [0.0, 1.935, -4.788], [0.0, 5.804, -4.788], [1.935, 5.804, -3.42], [-1.935, 1.935, -3.42], [-1.935, 5.804, -3.42], [-1.935, 9.673, -3.42], [-5.804, 5.804, -3.42], [1.935, 7.738, -2.052], [-1.935, 3.869, -2.052], [-1.935, 7.738, -2.052], [-5.804, 3.869, -2.052], [1.935, 3.869, -2.052], [-3.869, 7.738, -0.684], [0.0, 0.0, -0.684], [0.0, 3.869, -0.684], [0.0, 7.738, -0.684], [-3.869, 3.869, -0.684], [-3.869, 9.673, 0.684], [0.0, 1.935, 0.684], [0.0, 5.804, 0.684], [-3.869, 1.935, 0.684], [-3.869, 5.804, 0.684], [-1.935, 5.804, 2.052], [-1.935, 9.673, 2.052], [-5.804, 5.804, 2.052], [1.935, 5.804, 2.052], [-1.935, 1.935, 2.052], [-1.935, 7.738, 3.42], [-5.804, 3.869, 3.42], [1.935, 3.869, 3.42], [1.935, 7.738, 3.42], [-1.935, 3.869, 3.42], [0.0, 3.869, 4.788], [0.0, 7.738, 4.788], [-3.869, 3.869, 4.788], [-3.869, 7.738, 4.788], [0.0, 0.0, 4.788], [-0.025, 5.809, 6.145], [-3.827, 1.938, 6.18], [-3.932, 5.788, 6.147], [-3.842, 9.688, 6.154], [0.017, 1.926, 6.19], [-1.999, 5.758, 7.465], [1.935, 5.842, 7.478], [-1.898, 9.714, 7.532], [-1.897, 1.909, 7.583], [-5.81, 5.786, 7.606], [-1.96, 7.702, 8.782], [1.929, 3.936, 8.858], [-1.902, 3.875, 8.915], [1.977, 7.706, 8.968], [-5.798, 3.856, 9.061], [-0.051, 7.098, 10.074], [-3.833, 8.238, 10.093], [0.036, 4.472, 10.24], [-3.764, 3.686, 10.35], [-3.897, 11.205, 10.497], [-0.969, 1.869, 12.145], [-3.547, 9.385, 12.181], [-1.006, 8.434, 12.21], [-4.916, 6.991, 12.268], [-3.455, 2.81, 12.479], [-2.04, 4.976, 12.612], [0.368, 4.005, 12.55], [1.716, 6.188, 12.632], [-5.864, 3.706, 12.725], [-2.786, 7.247, 13.762], [1.091, 8.498, 13.823], [-6.669, 5.894, 13.902], [-3.549, 9.457, 14.905], [-3.499, 2.983, 15.044], [0.33, 4.27, 15.077], [-2.122, 5.208, 15.213], [1.749, 6.492, 15.222], [-5.977, 3.902, 15.26], [-0.722, 7.452, 15.389], [-0.728, 0.995, 15.411], [-4.56, 6.174, 15.423], [-1.451, 9.636, 16.616], [-1.452, 3.196, 16.662], [-5.308, 8.364, 16.63], [-2.189, 5.429, 17.801], [1.687, 6.707, 17.808], [-6.05, 4.123, 17.818], [-0.783, 7.65, 18.015], [-0.772, 1.183, 18.028], [-4.64, 6.371, 18.043], [-3.239, 8.588, 18.238], [-3.241, 2.118, 18.24], [0.638, 3.404, 18.243], [-3.987, 4.339, 19.408], [-0.104, 5.637, 19.395], [-3.964, 10.786, 19.423]]}, "structure_relaxed_in_r2scan": {"lattice_angstrom": [[3.869, 7.738, 0.0], [-7.738, 3.869, 0.0], [-2.023, 0.823, 37.439]], "species": ["Sb", "Sb", "Sb", "Ni", "Sb", "Sb", "Ni", "Ni", "Sb", "Ni", "Ni", "Ni", "Ni", "Sb", "Ni", "Ni", "Sb", "Sb", "Sb", "Sb", "Sb", "Al", "Al", "Al", "Al", "Al", "P", "P", "P", "P", "P", "Al", "Al", "Al", "Al", "Al", "P", "P", "P", "P", "P", "Al", "Al", "Al", "Al", "Al", "P", "P", "P", "P", "P", "Al", "Al", "Al", "Al", "Al", "P", "P", "P", "P", "P", "Al", "Al", "Al", "Al", "Al", "P", "P", "P", "P", "P", "Al", "Al", "Al", "Al", "Al", "P", "P", "P", "P", "P", "Al", "Al", "Al", "Al", "Al", "P", "P", "P", "P", "P", "Al", "Al", "Al", "Al", "Al", "P", "P", "P", "P", "P", "Al", "Al", "Al", "Al", "Al", "Sb", "Ni", "Sb", "Sb", "Ni", "Sb", "Ni", "Sb", "Sb", "Ni", "Ni", "Ni", "Sb", "Sb", "Sb", "Ni", "Ni", "Ni", "Sb", "Sb", "Sb", "Ni", "Ni", "Ni", "Sb", "Sb", "Sb", "Ni", "Ni", "Ni", "Sb", "Sb", "Sb", "Ni", "Ni", "Ni"], "cartesian_positions_angstrom": [[-6.547, 4.385, -16.776], [1.2, 6.961, -16.775], [-2.671, 5.665, -16.763], [-5.122, 6.616, -16.573], [0.138, 3.688, -16.44], [-3.74, 8.843, -16.413], [-1.257, 1.461, -16.603], [-1.271, 7.913, -16.515], [-3.719, 2.399, -16.363], [3.276, 7.154, -15.203], [-0.572, 5.887, -15.202], [-4.485, 4.597, -15.16], [0.122, 3.767, -13.91], [-5.265, 6.753, -13.942], [-3.723, 8.906, -13.869], [-3.731, 2.55, -13.817], [-1.33, 1.624, -13.927], [-1.294, 8.051, -13.754], [1.567, 5.914, -13.657], [-6.165, 3.358, -13.491], [-2.229, 4.668, -13.546], [-3.708, 7.806, -11.773], [0.506, 7.745, -11.649], [-3.933, 3.704, -11.628], [-0.069, 3.897, -11.614], [-0.404, 0.082, -11.592], [-3.887, 5.805, -10.41], [-3.902, 9.673, -10.283], [0.037, 9.604, -10.193], [-0.006, 5.83, -10.268], [-0.009, 1.985, -10.229], [-1.958, 9.662, -8.899], [-1.968, 5.806, -8.942], [-5.773, 5.835, -8.923], [1.923, 5.772, -8.878], [-1.917, 1.961, -8.822], [-5.793, 3.882, -7.561], [-1.957, 7.726, -7.543], [1.944, 7.724, -7.52], [-5.801, 7.726, -7.508], [-1.943, 3.909, -7.511], [-0.007, 7.735, -6.166], [-3.879, 3.872, -6.154], [-3.869, 7.737, -6.147], [0.013, 0.0, -6.162], [-0.003, 3.872, -6.149], [0.0, 9.673, -4.788], [-3.869, 5.804, -4.788], [-3.869, 9.673, -4.788], [0.0, 1.935, -4.788], [0.0, 5.804, -4.788], [1.935, 5.804, -3.42], [-1.935, 1.935, -3.42], [-1.935, 5.804, -3.42], [-1.935, 9.673, -3.42], [-5.804, 5.804, -3.42], [1.935, 7.738, -2.052], [-1.935, 3.869, -2.052], [-1.935, 7.738, -2.052], [-5.804, 3.869, -2.052], [1.935, 3.869, -2.052], [-3.869, 7.738, -0.684], [0.0, 0.0, -0.684], [0.0, 3.869, -0.684], [0.0, 7.738, -0.684], [-3.869, 3.869, -0.684], [-3.869, 9.673, 0.684], [0.0, 1.935, 0.684], [0.0, 5.804, 0.684], [-3.869, 1.935, 0.684], [-3.869, 5.804, 0.684], [-1.935, 5.804, 2.052], [-1.935, 9.673, 2.052], [-5.804, 5.804, 2.052], [1.935, 5.804, 2.052], [-1.935, 1.935, 2.052], [-1.935, 7.738, 3.42], [-5.804, 3.869, 3.42], [1.935, 3.869, 3.42], [1.935, 7.738, 3.42], [-1.935, 3.869, 3.42], [0.0, 3.869, 4.788], [0.0, 7.738, 4.788], [-3.869, 3.869, 4.788], [-3.869, 7.738, 4.788], [0.0, 0.0, 4.788], [-0.026, 5.809, 6.142], [-3.828, 1.936, 6.174], [-3.935, 5.788, 6.138], [-3.85, 9.689, 6.143], [0.02, 1.928, 6.177], [-2.006, 5.762, 7.465], [1.931, 5.84, 7.482], [-1.907, 9.718, 7.517], [-1.889, 1.911, 7.574], [-5.81, 5.787, 7.6], [-1.981, 7.716, 8.762], [1.915, 3.931, 8.849], [-1.909, 3.876, 8.902], [1.99, 7.714, 8.959], [-5.804, 3.851, 9.041], [-0.06, 7.098, 10.011], [-3.849, 8.236, 10.078], [0.021, 4.484, 10.224], [-3.778, 3.597, 10.301], [-3.888, 11.205, 10.489], [-0.985, 1.93, 12.125], [-3.536, 9.382, 12.202], [-0.988, 8.483, 12.165], [-4.92, 7.019, 12.267], [-3.456, 2.866, 12.484], [-2.03, 5.025, 12.627], [0.375, 4.058, 12.57], [1.732, 6.242, 12.63], [-5.881, 3.755, 12.701], [-2.806, 7.257, 13.789], [1.081, 8.493, 13.819], [-6.673, 5.907, 13.9], [-3.548, 9.453, 14.904], [-3.489, 2.984, 15.034], [0.328, 4.262, 15.083], [-2.114, 5.209, 15.248], [1.755, 6.482, 15.244], [-5.984, 3.897, 15.26], [-0.722, 7.448, 15.387], [-0.739, 1.002, 15.405], [-4.56, 6.168, 15.43], [-1.441, 9.625, 16.615], [-1.451, 3.181, 16.671], [-5.288, 8.345, 16.638], [-2.185, 5.402, 17.827], [1.691, 6.678, 17.826], [-6.054, 4.098, 17.831], [-0.789, 7.631, 18.036], [-0.786, 1.157, 18.049], [-4.647, 6.356, 18.068], [-3.23, 8.572, 18.268], [-3.237, 2.107, 18.255], [0.63, 3.392, 18.26], [-3.992, 4.308, 19.429], [-0.094, 5.606, 19.424], [-3.942, 10.753, 19.46]]}}, {"contact_face": "(10-11)", "contact_strains_percent": [-1.6, -5.6], "area_angstrom2": 89.8, "formula": "Al47Ni44P48Sb40", "electron_barrier_eV": 0.89, "hole_barrier_eV": 1.37, "interface_energy_J_per_m2": 1.12, "rough_electron_barriers_at_the_semiconductors_upper_and_lower_faces_from_the_field_in_its_middle_eV": [0.83, 0.95], "k_mesh": [4, 2, 1], "largest_force_eV_per_angstrom": 0.113, "relaxation_settled": true, "thickest_mixed_layer_angstrom": 0.0, "contact_atoms": 84, "contact_atoms_over_3.6_angstrom_from_the_semiconductors": 57, "structure_from_the_learned_potential": {"lattice_angstrom": [[7.738, 0.0, 0.0], [0.0, 11.608, 0.0], [3.813, 3.145, 36.99]], "species": ["Ni", "Ni", "Ni", "Ni", "Sb", "Sb", "Sb", "Sb", "Ni", "Ni", "Sb", "Sb", "Ni", "Ni", "Sb", "Sb", "Ni", "Ni", "Ni", "Ni", "Ni", "Ni", "P", "P", "P", "P", "P", "P", "Al", "Al", "Al", "Al", "Al", "Al", "P", "P", "P", "P", "P", "P", "Al", "Al", "Al", "Al", "Al", "Al", "P", "P", "P", "P", "P", "P", "Al", "Al", "Al", "Al", "Al", "Al", "P", "P", "P", "P", "P", "P", "Al", "Al", "Al", "Al", "Al", "Al", "P", "P", "P", "P", "P", "P", "Al", "Al", "Al", "Al", "Al", "Al", "P", "P", "P", "P", "P", "P", "Al", "Al", "Al", "Al", "Al", "Al", "P", "P", "P", "P", "P", "P", "Al", "Al", "Al", "Al", "Al", "Al", "P", "P", "P", "P", "P", "P", "Al", "Al", "Al", "Al", "Al", "Ni", "Ni", "Ni", "Sb", "Sb", "Ni", "Ni", "Ni", "Sb", "Sb", "Sb", "Sb", "Sb", "Sb", "Ni", "Ni", "Ni", "Ni", "Sb", "Sb", "Sb", "Sb", "Ni", "Ni", "Ni", "Ni", "Sb", "Sb", "Sb", "Sb", "Ni", "Ni", "Ni", "Ni", "Sb", "Sb", "Sb", "Sb", "Ni", "Ni", "Ni", "Ni", "Sb", "Sb", "Sb", "Sb", "Ni", "Ni", "Ni", "Ni", "Sb", "Sb", "Sb", "Sb", "Ni", "Ni", "Ni", "Ni", "Sb", "Sb", "Sb", "Sb"], "cartesian_positions_angstrom": [[5.801, 5.894, -14.547], [2.011, 5.892, -14.524], [3.905, 0.053, -14.339], [0.025, 0.046, -14.341], [0.014, 2.279, -13.303], [3.918, 2.265, -13.202], [1.975, 8.095, -13.161], [5.815, 8.104, -13.172], [5.847, 3.87, -13.16], [1.974, 3.854, -13.116], [0.027, 5.579, -12.991], [3.899, 5.429, -12.78], [0.023, 9.753, -12.652], [3.897, 9.777, -12.639], [1.955, 11.352, -12.548], [5.839, 11.368, -12.52], [0.016, 7.566, -11.518], [3.899, 7.574, -11.518], [1.928, 1.943, -11.366], [5.834, 2.028, -11.355], [0.166, 3.861, -11.241], [2.639, 4.179, -10.583], [0.012, 9.451, -10.407], [3.882, 9.459, -10.407], [3.87, 2.407, -10.308], [0.047, 5.808, -10.193], [7.732, 2.015, -10.175], [3.856, 5.942, -10.096], [1.945, 9.657, -9.058], [5.817, 9.636, -9.053], [5.844, 5.787, -8.861], [1.984, 1.921, -8.844], [5.757, 1.936, -8.836], [1.901, 5.864, -8.76], [5.785, 11.553, -7.592], [1.954, 11.555, -7.58], [5.82, 7.766, -7.55], [1.924, 3.866, -7.48], [5.792, 3.865, -7.492], [1.939, 7.831, -7.501], [3.871, -0.016, -6.173], [3.861, 3.871, -6.131], [3.891, 7.748, -6.164], [-0.0, -0.007, -6.194], [-0.012, 3.865, -6.13], [-0.005, 7.753, -6.156], [3.869, 1.935, -4.788], [3.869, 5.804, -4.788], [3.869, 9.673, -4.788], [0.0, 1.935, -4.788], [0.0, 5.804, -4.788], [0.0, 9.673, -4.788], [5.804, 9.673, -3.42], [5.804, 1.935, -3.42], [5.804, 5.804, -3.42], [1.935, 9.673, -3.42], [1.935, 1.935, -3.42], [1.935, 5.804, -3.42], [5.804, 11.608, -2.052], [5.804, 3.869, -2.052], [5.804, 7.738, -2.052], [1.935, 11.608, -2.052], [1.935, 3.869, -2.052], [1.935, 7.738, -2.052], [0.0, 7.738, -0.684], [0.0, 0.0, -0.684], [0.0, 3.869, -0.684], [3.869, 7.738, -0.684], [3.869, 0.0, -0.684], [3.869, 3.869, -0.684], [0.0, 9.673, 0.684], [0.0, 1.935, 0.684], [0.0, 5.804, 0.684], [3.869, 9.673, 0.684], [3.869, 1.935, 0.684], [3.869, 5.804, 0.684], [1.935, 5.804, 2.052], [1.935, 9.673, 2.052], [1.935, 1.935, 2.052], [5.804, 5.804, 2.052], [5.804, 9.673, 2.052], [5.804, 1.935, 2.052], [1.935, 7.738, 3.42], [1.935, 11.608, 3.42], [1.935, 3.869, 3.42], [5.804, 7.738, 3.42], [5.804, 11.608, 3.42], [5.804, 3.869, 3.42], [3.869, 3.869, 4.788], [3.869, 7.738, 4.788], [3.869, 0.0, 4.788], [7.738, 3.869, 4.788], [7.738, 7.738, 4.788], [7.738, 0.0, 4.788], [3.844, 5.81, 6.12], [3.886, 9.684, 6.231], [3.876, 1.919, 6.168], [7.739, 5.807, 6.138], [7.755, 9.674, 6.216], [7.726, 1.926, 6.124], [5.778, 5.861, 7.438], [1.908, 1.857, 7.475], [1.935, 5.83, 7.489], [5.831, 1.867, 7.512], [1.946, 9.686, 7.625], [5.833, 9.702, 7.629], [5.746, 3.892, 8.708], [1.849, 3.801, 8.808], [1.934, 7.684, 8.961], [5.784, 7.69, 8.947], [1.807, 0.073, 9.04], [6.031, 0.043, 9.023], [7.633, 4.454, 9.99], [3.952, 0.201, 10.074], [3.843, 4.062, 10.118], [7.722, 7.363, 10.324], [3.861, 7.332, 10.347], [0.06, 0.154, 10.372], [2.271, 2.02, 10.464], [5.766, 11.445, 12.009], [7.715, 9.702, 11.851], [3.834, 9.687, 11.889], [7.722, 5.62, 12.033], [3.831, 5.599, 12.048], [1.882, 11.493, 12.16], [5.783, 3.928, 12.206], [1.898, 3.93, 12.23], [3.865, 1.436, 12.539], [7.663, 1.421, 12.544], [5.774, 7.072, 12.702], [1.909, 7.092, 12.707], [5.777, 9.4, 13.606], [1.905, 9.4, 13.619], [7.704, 3.611, 13.852], [3.846, 3.614, 13.867], [1.908, 11.586, 14.867], [5.78, 11.57, 14.883], [7.713, 5.786, 15.027], [3.842, 5.788, 15.026], [7.71, 1.558, 15.209], [3.846, 1.569, 15.245], [5.779, 7.395, 15.238], [1.907, 7.398, 15.249], [1.905, 3.167, 15.555], [5.779, 3.173, 15.557], [3.844, 9.027, 15.415], [7.71, 9.037, 15.389], [5.778, 5.382, 16.745], [1.907, 5.381, 16.745], [7.71, 11.195, 16.66], [3.839, 11.199, 16.661], [3.844, 1.769, 17.941], [7.714, 1.768, 17.933], [5.778, 7.617, 17.874], [1.908, 7.617, 17.878], [5.78, 3.381, 18.207], [1.91, 3.382, 18.207], [7.712, 9.226, 18.143], [3.845, 9.222, 18.126], [3.844, 4.996, 18.424], [7.712, 4.992, 18.426], [5.777, 10.835, 18.392], [1.908, 10.832, 18.394], [7.706, 7.214, 19.588], [3.848, 7.222, 19.6], [1.91, 1.398, 19.661], [5.777, 1.398, 19.662], [5.782, 3.572, 20.917], [1.909, 3.572, 20.913], [7.71, 9.439, 20.78], [3.852, 9.45, 20.76], [7.718, 5.177, 21.045], [3.845, 5.184, 21.032], [1.91, 11.057, 21.134], [5.78, 11.06, 21.145], [5.789, 6.801, 21.296], [1.901, 6.81, 21.263], [7.714, 1.028, 21.434], [3.843, 1.023, 21.445]]}, "structure_relaxed_in_r2scan": {"lattice_angstrom": [[7.738, 0.0, 0.0], [0.0, 11.608, 0.0], [3.81, 3.156, 37.003]], "species": ["Ni", "Ni", "Ni", "Ni", "Sb", "Sb", "Sb", "Sb", "Ni", "Ni", "Sb", "Sb", "Ni", "Ni", "Sb", "Sb", "Ni", "Ni", "Ni", "Ni", "Ni", "Ni", "P", "P", "P", "P", "P", "P", "Al", "Al", "Al", "Al", "Al", "Al", "P", "P", "P", "P", "P", "P", "Al", "Al", "Al", "Al", "Al", "Al", "P", "P", "P", "P", "P", "P", "Al", "Al", "Al", "Al", "Al", "Al", "P", "P", "P", "P", "P", "P", "Al", "Al", "Al", "Al", "Al", "Al", "P", "P", "P", "P", "P", "P", "Al", "Al", "Al", "Al", "Al", "Al", "P", "P", "P", "P", "P", "P", "Al", "Al", "Al", "Al", "Al", "Al", "P", "P", "P", "P", "P", "P", "Al", "Al", "Al", "Al", "Al", "Al", "P", "P", "P", "P", "P", "P", "Al", "Al", "Al", "Al", "Al", "Ni", "Ni", "Ni", "Sb", "Sb", "Ni", "Ni", "Ni", "Sb", "Sb", "Sb", "Sb", "Sb", "Sb", "Ni", "Ni", "Ni", "Ni", "Sb", "Sb", "Sb", "Sb", "Ni", "Ni", "Ni", "Ni", "Sb", "Sb", "Sb", "Sb", "Ni", "Ni", "Ni", "Ni", "Sb", "Sb", "Sb", "Sb", "Ni", "Ni", "Ni", "Ni", "Sb", "Sb", "Sb", "Sb", "Ni", "Ni", "Ni", "Ni", "Sb", "Sb", "Sb", "Sb", "Ni", "Ni", "Ni", "Ni", "Sb", "Sb", "Sb", "Sb"], "cartesian_positions_angstrom": [[5.806, 5.894, -14.551], [2.008, 5.896, -14.548], [3.909, 0.052, -14.354], [0.029, 0.056, -14.342], [0.006, 2.274, -13.305], [3.909, 2.258, -13.224], [1.982, 8.094, -13.159], [5.815, 8.112, -13.167], [5.848, 3.859, -13.178], [1.953, 3.842, -13.159], [0.03, 5.574, -13.012], [3.893, 5.413, -12.804], [0.023, 9.757, -12.671], [3.902, 9.784, -12.641], [1.96, 11.357, -12.522], [5.84, 11.374, -12.494], [0.028, 7.573, -11.521], [3.896, 7.577, -11.518], [1.93, 1.947, -11.339], [5.819, 2.011, -11.328], [0.215, 3.872, -11.239], [2.699, 4.21, -10.699], [0.011, 9.471, -10.416], [3.885, 9.465, -10.405], [3.872, 2.41, -10.304], [0.04, 5.808, -10.205], [7.731, 2.01, -10.186], [3.859, 5.948, -10.085], [1.942, 9.651, -9.056], [5.818, 9.637, -9.051], [5.85, 5.793, -8.857], [1.991, 1.926, -8.846], [5.752, 1.928, -8.838], [1.9, 5.85, -8.772], [5.788, 11.549, -7.585], [1.951, 11.554, -7.579], [5.817, 7.769, -7.548], [1.919, 3.862, -7.479], [5.799, 3.864, -7.494], [1.931, 7.821, -7.505], [3.87, -0.016, -6.178], [3.862, 3.871, -6.14], [3.884, 7.748, -6.168], [-0.0, -0.006, -6.197], [-0.01, 3.864, -6.131], [-0.007, 7.752, -6.158], [3.869, 1.935, -4.788], [3.869, 5.804, -4.788], [3.869, 9.673, -4.788], [0.0, 1.935, -4.788], [0.0, 5.804, -4.788], [0.0, 9.673, -4.788], [5.804, 9.673, -3.42], [5.804, 1.935, -3.42], [5.804, 5.804, -3.42], [1.935, 9.673, -3.42], [1.935, 1.935, -3.42], [1.935, 5.804, -3.42], [5.804, 11.608, -2.052], [5.804, 3.869, -2.052], [5.804, 7.738, -2.052], [1.935, 11.608, -2.052], [1.935, 3.869, -2.052], [1.935, 7.738, -2.052], [0.0, 7.738, -0.684], [0.0, 0.0, -0.684], [0.0, 3.869, -0.684], [3.869, 7.738, -0.684], [3.869, 0.0, -0.684], [3.869, 3.869, -0.684], [0.0, 9.673, 0.684], [0.0, 1.935, 0.684], [0.0, 5.804, 0.684], [3.869, 9.673, 0.684], [3.869, 1.935, 0.684], [3.869, 5.804, 0.684], [1.935, 5.804, 2.052], [1.935, 9.673, 2.052], [1.935, 1.935, 2.052], [5.804, 5.804, 2.052], [5.804, 9.673, 2.052], [5.804, 1.935, 2.052], [1.935, 7.738, 3.42], [1.935, 11.608, 3.42], [1.935, 3.869, 3.42], [5.804, 7.738, 3.42], [5.804, 11.608, 3.42], [5.804, 3.869, 3.42], [3.869, 3.869, 4.788], [3.869, 7.738, 4.788], [3.869, 0.0, 4.788], [7.738, 3.869, 4.788], [7.738, 7.738, 4.788], [7.738, 0.0, 4.788], [3.847, 5.815, 6.114], [3.881, 9.681, 6.226], [3.876, 1.916, 6.153], [7.728, 5.816, 6.121], [7.758, 9.672, 6.212], [7.73, 1.926, 6.112], [5.779, 5.849, 7.441], [1.908, 1.864, 7.461], [1.923, 5.854, 7.461], [5.83, 1.86, 7.498], [1.946, 9.69, 7.636], [5.831, 9.694, 7.625], [5.752, 3.874, 8.707], [1.87, 3.85, 8.732], [1.927, 7.68, 8.962], [5.789, 7.673, 8.947], [1.83, 0.088, 9.023], [6.015, 0.038, 8.992], [7.672, 4.286, 10.022], [3.969, 0.184, 10.086], [3.818, 3.948, 10.112], [7.72, 7.404, 10.36], [3.859, 7.366, 10.364], [0.058, 0.169, 10.351], [2.256, 1.894, 10.558], [5.792, 11.435, 12.151], [7.717, 9.733, 11.868], [3.834, 9.705, 11.902], [7.718, 5.581, 12.03], [3.834, 5.59, 12.067], [1.868, 11.456, 12.275], [5.764, 3.932, 12.199], [1.922, 3.938, 12.223], [3.863, 1.431, 12.564], [7.688, 1.441, 12.518], [5.778, 7.063, 12.694], [1.902, 7.08, 12.707], [5.775, 9.37, 13.644], [1.902, 9.365, 13.66], [7.706, 3.624, 13.862], [3.85, 3.615, 13.896], [1.905, 11.566, 14.908], [5.789, 11.566, 14.899], [7.715, 5.784, 15.052], [3.84, 5.787, 15.061], [7.722, 1.564, 15.213], [3.84, 1.568, 15.273], [5.778, 7.39, 15.259], [1.906, 7.397, 15.275], [1.907, 3.182, 15.558], [5.783, 3.178, 15.557], [3.845, 9.028, 15.438], [7.705, 9.038, 15.418], [5.786, 5.39, 16.764], [1.903, 5.391, 16.771], [7.702, 11.202, 16.686], [3.847, 11.199, 16.676], [3.844, 1.768, 17.951], [7.713, 1.766, 17.948], [5.78, 7.635, 17.881], [1.905, 7.633, 17.89], [5.778, 3.38, 18.21], [1.909, 3.381, 18.211], [7.712, 9.244, 18.191], [3.843, 9.234, 18.158], [3.844, 4.999, 18.433], [7.713, 4.992, 18.437], [5.776, 10.843, 18.423], [1.91, 10.844, 18.42], [7.706, 7.221, 19.583], [3.849, 7.234, 19.59], [1.916, 1.409, 19.671], [5.771, 1.409, 19.677], [5.78, 3.582, 20.923], [1.911, 3.577, 20.923], [7.712, 9.453, 20.8], [3.848, 9.461, 20.78], [7.722, 5.181, 21.024], [3.844, 5.191, 21.018], [1.908, 11.076, 21.157], [5.781, 11.085, 21.163], [5.789, 6.802, 21.283], [1.903, 6.811, 21.264], [7.717, 1.043, 21.447], [3.839, 1.035, 21.476]]}}], "notes_on_the_results": {"notes": ["the search could add or remove atoms at the chemical potentials given, as if from a reservoir, and the interface energy includes what that gained; had the two crystals been their only source, with pure elements left over, the same cells would give 1.45 J/m², or less if those elements reacted in turn"]}, "run_times": ["structure search with the learned potential PET-MAD, 4 runs (142 to 242 atoms): 739 to 1,686 s each on 16 vCPUs (AMD EPYC).", "r²SCAN relaxation in our DFT code (242 atoms): 606 s on 60 vCPUs (AMD EPYC).", "r²SCAN single point in our DFT code (242 atoms): 591 s on 60 vCPUs (AMD EPYC).", "r²SCAN relaxation in our DFT code, 2 runs (142 to 179 atoms): 91 to 174 s each on 16 vCPUs (AMD EPYC).", "r²SCAN single point in our DFT code, 2 runs (142 to 179 atoms): 185 to 253 s each on 16 vCPUs (AMD EPYC)."]}